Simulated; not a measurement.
{"formula": "YPO4", "space_group": "P6_222", "property": "relaxed structure and formation energy", "method": {"name": "r²SCAN", "program": "dft", "known_error": "On oxides and halides in our tests, it missed measured formation enthalpies by 0.07 eV per atom and volumes by 1% on average. Its competing phases and elements may have used any of our builds. Put on one zero, their energies agreed within 0.13 meV per atom in nine of ten, but about one magnetic run in fifty ended in another state."}, "notes": ["A learned potential took the relaxation's first steps, and DFT finished it. No distortion of lower symmetry was looked for, except any that an order of spins or orbitals brings, so the crystal may be unstable against one.", "The hull is built from a list of measured and predicted phases of these elements, in the same method. Most of those were relaxed by a learned potential and then loosely by DFT, which in a few left the potential's cell as it was.", "In our tests the cohesive energies of 22 transition metals missed by 0.4 eV per atom on average, and a compound carries its elements' errors in proportion.", "The formation energy is relative to hcp Y (ferromagnetic in r²SCAN, unlike the real metal; the moments lower that metal by about 40 meV per Y atom), black P (measured enthalpies usually start from red P or else from white P, which lies higher) and O₂ molecules.", "The relaxed crystal is itself among the listed phases, one from the Materials Project.", "The gap in r²SCAN is typically 20 to 30% too narrow, by our tests."], "structure": {"cell": {"a": 6.873, "c": 6.25}, "sites": [["Y", "3c", 0.5, 0, 0], ["P", "3d", 0.5, 0, 0.5], ["O", "12k", 0.1404, 0.4436, 0.3183]], "relaxed_in": "r²SCAN", "before_relaxation": {"source": "a calculated one from the Alexandria database", "space_group": "P6_222", "cell": {"a": 6.936, "c": 6.303}, "sites": [["Y", "3c", 0.5, 0, 0], ["P", "3d", 0.5, 0, 0.5], ["O", "12k", 0.1401, 0.4434, 0.3186]]}}, "values": {"formation_energy_eV_per_atom": -3.251, "energy_above_hull_meV_per_atom": 50, "cohesive_energy_eV_per_atom": 6.4, "band_gap_eV": 6.19, "gap_is_direct": true, "least_direct_gap_eV": 6.19, "density_g_per_cm3": 3.58, "volume_Å3_per_atom": 14.2, "magnetic_order": "none", "dimensions_of_bonding": 3, "is_polar": false, "nearest_neighbours_Å": {"P–O": 1.53, "Y–O": 2.3}, "neighbours": {"Y": "8 O (4 at 2.30 and 4 at 2.49 Å)", "P": "4 O at 1.53 Å", "O": "1 P at 1.53 Å and 2 Y at 2.30 and 2.49 Å"}, "lowest_mixture_of_other_formulas": [{"formula": "Y2P4O13", "space_group": "C222_1", "share_of_atoms": 0.792, "formation_energy_eV_per_atom": -2.906, "structure_is_from": "the Materials Project"}, {"formula": "Y2O3", "space_group": "Ia-3", "share_of_atoms": 0.208, "formation_energy_eV_per_atom": -3.871, "structure_is_from": "the Materials Project"}], "energy_above_that_mixture_meV_per_atom": -143}, "measured": ["Measured on YPO4 (I41/amd): band gap 8.1 eV.", "Measured on YPO4 (I41/amd): density 4.31 g/cm³.", "Measured on YPO4 (xenotime (zircon type), I41/amd): density 4.307 g/cm³ (299 K, X-ray density, X-ray diffraction).", "Measured on YPO4 (I41/amd): optical gap 8.55 eV (powder, 7 K, exciton peak in VUV luminescence excitation spectrum).", "Measured on YPO4 (I41/amd): volume 11.90 Å³/atom (diffraction).", "Measured on YPO4 (I41/amd): volume 11.94 Å³/atom (diffraction)."], "notes_on_the_results": {"notes": ["Through its 8 O, Y shares edges with 4 Y and 2 P, and corners with 4 P. Through its 4 O, P shares edges with 2 Y, and corners with 4 Y.", "The crystal lies 50 meV per atom above another structure of this formula, a measured one (COD 1530427) in space group I4_1/amd. That structure has a formation energy of −3.301 eV per atom and 12.0 Å³ per atom, and is listed with 12 atoms in its primitive cell. On its own mesh of k-points, that structure's gap is 6.6 eV in r²SCAN.", "No moments survive from a start with parallel spins.", "The band gap is direct, at Γ."]}, "run_times": {"relaxation_and_ground_state": ["The learned potential PET-MAD, first guess at the structure, which DFT may not use (18 atoms): 13 s on 4 vCPUs (AMD EPYC).", "r²SCAN single point, 2 runs (18 atoms): 12 s (4×4×4 k-mesh, spin-polarised) and 14 s (6×6×6 k-mesh) on 4 vCPUs (AMD EPYC).", "r²SCAN relaxation (18 atoms, 4×4×4 k-mesh, 4 steps): 15 s on 4 vCPUs (Intel Xeon).", "r²SCAN single point with band energies, 2 runs (18 atoms, 4×4×4 k-mesh): 8 s (bands at 3 k-points) and 20 s (bands at 40 k-points) on 4 vCPUs.", "Together these used 5.5 vCPU-minutes."]}}